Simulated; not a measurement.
{"formula": "Mg2ScCr3S8", "space_group": "R-3m", "property": "magnetocrystalline anisotropy and orbital moments", "method": {"name": "r²SCAN with spin–orbit coupling, in the projected form, by second variation, without the spins' canting", "program": "dft", "known_error": "On insulators with first-row d³ or high-spin d⁵ ions in our tests, it missed the measured anisotropy by up to 0.35 meV per magnetic atom. On eight of those in the DFT code, second variation missed by up to 0.13 meV, which was half of that crystal's measured value, and gave the wrong sign for one with a tiny anisotropy. r²SCAN has no unique form for spins that can tilt. On 60 random magnets with small cells, in the DFT code but with older PAW data and coarser k-meshes, the spin–orbit part in its multicollinear form, which we trust less, differed from the projected form's by a median of 21%, and had the other sign for 6."}, "notes": ["The anisotropy is for 0 K, and includes the dipolar energy. We haven't tested the orbital moments against measurements.", "An element's sites are numbered as they come in the structure.", "The remaining notes are on the crystal's structure and ground state.", "r²SCAN can choose the wrong magnetic order, or give one to a crystal that really has none."], "caution": "Some of these results are doubtful; see the notes after them.", "values": {"anisotropy_constant_MJ_per_m3": -0.076, "anisotropy_energy_meV_per_magnetic_atom": -0.043, "easy_plane_at_right_angles_to": "c", "direction_is_clear_of_the_known_error": false, "orbital_moments_μB": {"spins along c": {"Cr": -0.017}, "spins along a": {"Cr": -0.017}}}, "structure": {"cell": {"a": 7.28, "c": 17.864}, "sites": [["Mg", "6c", 0, 0, 0.3756], ["Sc", "3a", 0, 0, 0], ["Cr", "9d", 0.5, 0, 0.5], ["S", "6c", 0, 0, 0.2374], ["S", "18h", 0.1549, 0.8451, 0.0919]], "relaxed_in": "r²SCAN", "starting_structure": "a calculated one from the Materials Project"}, "ground_state": {"method": "r²SCAN", "program": "dft", "energy_above_hull_meV_per_atom": 21, "magnetic_order": "antiferromagnetic"}, "notes_on_the_results": {"notes": ["In the calculated order, spins are parallel out to 3.64 Å, and opposed in half of the Cr–Cr pairs at 6.31 Å and in half at 7.28 Å. The real crystal's pattern can be another.", "Spin–orbit coupling is added to the collinear state by second variation. In r²SCAN the spin moments within atomic spheres are Cr ±2.78, S1 ±0.07, S2 ±0.04 μB. Without spin–orbit coupling, and on a rough k-mesh, the gap is about 2.0 eV.", "The spins come out lying in the plane at right angles to c. Along c they cost 0.043 meV per magnetic atom more, so K = −0.076 MJ/m³. K is less than semilocal functionals usually miss by in an insulator, so which direction is easier isn't settled.", "In meV per magnetic atom, the energy along a less that along c is made of +0.015 from spin–orbit coupling in second variation and −0.058 from the dipolar fields between the atoms (without a sample's shape). Half the change in each element's spin–orbit energy is Mg +0.000, Sc +0.000, Cr +0.014, S +0.002. That splits what two elements cause together equally between them, and would add up to the first part if second order were exact.", "Orbital moments are means over a site's atoms, projected on orthogonalised (Löwdin) atomic orbitals, in second variation, and positive where parallel to the atom's spin.", "The dipolar part is summed over the spin density of the run without spin–orbit coupling. It leaves out each atom's field on itself, taking an atom to be all the points that lie nearest to it. With touching spheres as the atoms, it would be −0.057 meV per magnetic atom, in place of −0.058.", "In its projected form, r²SCAN sees the spin density only along the direction that is being tested, so a tilt of the spins away from that direction has no exchange field. Symmetry lets the spins cant when they lie along some of these directions. The projected form leaves out the energy of that canting, which can exceed the whole anisotropy, and reverse its sign. Second variation in the multicollinear form, which includes canting but can also give an ion a false anisotropy, above all one of spin ½, would make the whole energy along a less that along c −0.041 meV per magnetic atom, in place of −0.043.", "The finest k-mesh has 200 points, with a smearing of 0.05 eV. The directions are compared by their free energies at that smearing. The PAW data and the cutoff, of 528 eV, are the defaults of the DFT code.", "The remaining notes are on the crystal's structure and ground state.", "Without a U, the gap in r²SCAN of a compound with moments on an open d shell can be several times too narrow."]}, "run_times": {"this_property": ["r²SCAN single point (28 atoms, 25 k-points, spin-polarised): 24 s on 8 vCPUs (Intel Xeon).", "NumPy and SciPy, dipolar sum over the spin density: 33 s on 8 vCPUs (Intel Xeon).", "r²SCAN single point with force-theorem magnetic anisotropy, continued from the converged state, 3 runs (28 atoms, 25 k-points, spin-polarised): from 70 s to 4.0 min (200-point k-mesh for the non-self-consistent bands) on 8 vCPUs (Intel Xeon), summing to 8.0 min.", "Together these used 72 vCPU-minutes."]}}